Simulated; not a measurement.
{"formula": "Sc3MgC", "space_group": "Pm-3m", "property": "relaxed structure and formation energy", "method": {"name": "r²SCAN", "program": "dft", "known_error": "On alloys and other crystals with few anions or none in our tests, it missed measured formation enthalpies by 0.05 eV per atom and volumes by 1.5% on average. Its competing phases and elements may have used one too. Put on one zero, their energies agreed within 0.13 meV per atom in nine of ten, but about one magnetic run in fifty ended in another state."}, "notes": ["A learned potential took the relaxation's first steps, and DFT finished it. No distortion of lower symmetry was looked for, except any that an order of spins or orbitals brings, so the crystal may be unstable against one.", "The hull is built from a list of measured and predicted phases of these elements, in the same method. Most of those were relaxed by a learned potential and then loosely by DFT, which in a few left the potential's cell as it was.", "In our tests the cohesive energies of 22 transition metals missed by 0.4 eV per atom on average, and a compound carries its elements' errors in proportion.", "The states at the Fermi level are averaged over about 0.1 eV.", "Our list of phases has no other structure of this formula, so none was compared."], "caution": "Some of these results are doubtful; see the notes after them.", "values": {"formation_energy_eV_per_atom": -0.398, "energy_above_hull_meV_per_atom": 0, "cohesive_energy_eV_per_atom": 4.68, "band_gap_eV": 0.0, "states_at_fermi_level_per_eV_per_atom": 0.47, "unenhanced_sommerfeld_coefficient_mJ_per_K2_per_mol_of_atoms": 1.11, "density_g_per_cm3": 2.91, "volume_Å3_per_atom": 19.57, "magnetic_order": "ferromagnetic", "kind_of_order_is_decided_in_this_method": true, "net_moment_μB_per_formula_unit": 0.97, "dimensions_of_bonding": 3, "is_polar": false, "nearest_neighbours_Å": {"Sc–C": 2.3, "Sc–Mg": 3.26}, "neighbours": {"Sc": "2 C at 2.30 Å (180° apart), 8 Sc at 3.26 Å and 4 Mg at 3.26 Å", "Mg": "12 Sc at 3.26 Å [cuboctahedron]", "C": "6 Sc at 2.30 Å [CSc₆ octahedron]"}, "lowest_mixture_of_other_formulas": [{"formula": "Sc6Mg2C", "space_group": "I4/mmm", "share_of_atoms": 0.45, "formation_energy_eV_per_atom": -0.23, "structure_is_from": "Alexandria"}, {"formula": "Sc2MgC", "space_group": "R-3m", "share_of_atoms": 0.4, "formation_energy_eV_per_atom": -0.452, "structure_is_from": "Alexandria"}, {"formula": "Sc2C", "space_group": "R-3m", "share_of_atoms": 0.15, "formation_energy_eV_per_atom": -0.579, "structure_is_by_analogy": true}], "energy_above_that_mixture_meV_per_atom": -27}, "structure": {"cell": {"a": 4.608}, "sites": [["Sc", "3c", 0, 0.5, 0.5], ["Mg", "1a", 0, 0, 0], ["C", "1b", 0.5, 0.5, 0.5]], "relaxed_in": "r²SCAN", "before_relaxation": {"source": "a calculated one, made by putting other elements into a structure from the Materials Project or the Crystallography Open Database and relaxing it with the learned potential PET-OMat", "space_group": "Pm-3m", "cell": {"a": 4.614}, "sites": [["Sc", "3c", 0, 0.5, 0.5], ["Mg", "1a", 0, 0, 0], ["C", "1b", 0.5, 0.5, 0.5]]}}, "notes_on_the_results": {"notes": ["The formation energy is relative to hcp Sc (ferromagnetic in r²SCAN, unlike the real metal; the moments lower it by about 40 meV per atom), hcp Mg and graphite.", "The relaxed crystal is itself among the listed phases, one from OQMD.", "DFT often gives a metal weak moments that the real one lacks, so this one's may not be real."]}, "run_times": {"relaxation_and_ground_state": ["The learned potential PET-MAD, first guess at the structure, which DFT may not use (5 atoms): 10 s on 4 vCPUs (Intel Xeon).", "r²SCAN single point, 9 runs: from 5 s (5 atoms, 500 k-points, light settings) to 31 s (10 atoms, 6×6×6 k-mesh, spin-polarised, light settings) on 4 vCPUs (AMD EPYC), summing to 2.3 min.", "r²SCAN relaxation (5 atoms, 500 k-points, spin-polarised, 4 steps): 13 s on 4 vCPUs (AMD EPYC).", "r²SCAN single point with band energies (5 atoms, 11×11×11 k-mesh, bands at 91 k-points, spin-polarised): 19 s on 4 vCPUs (AMD EPYC).", "Together these used 12 vCPU-minutes."]}}